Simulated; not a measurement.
{"material": "Os(0001) on N-ended TaN(10−12) (tungsten carbide structure)", "family": "metal films on conducting carbides and nitrides", "design": {"metal": "Os(0001)", "substrate": "theta-TaN(10-12):N"}, "interface": "Os(0001) on N-ended TaN(10−12) (tungsten carbide structure)", "metal_structure": "hcp", "model": "A clean film on a clean face, at 0 K. It is strained to a common cell with at least six of its atoms to a layer, and never to a smaller one or a multiple of that, even where the two lattices match, so it usually meets the face at many different sites. The work of adhesion is the work to part them, or twice the metal's surface energy if that is less. The contact angle follows from it by the Young–Dupré equation.", "method": "r²SCAN+rVV10 with PAW at 450 eV, in the DFT code. The learned potential PET-MAD searched for the face's reconstruction and the film's placing, and DFT relaxed the lowest that it found, with the ceramic's lower half held and the film's outer layers rigid. There is no dipole correction. Each material's crystal and surface energy, and an insulator's band edges, were calculated once beforehand, and aren't among this design's timed runs.", "check_against_measurements": {"summary": "The work of adhesion was compared with published wetting, mostly read at second hand (Samsonov 1980, Xiao 1996, Nicholas 1998, Frage 2002, and others). Nearly all is of liquid drops, whose works were divided by 0.78, the median ratio of the liquids' measured tensions to the calculated surface energies. Only six pairs on these crystals were scored, too few for a verdict. Changes between Ag, Cu, Co and Ni on TiN were 0.89 J/m² off, against 1.68 for predicting none. The one change of substrate was 2.7 J/m² off, against a single doubtful angle for Co on ZrN, so the least change is supported only for a change of metal. On TiN and TiC, Ag, Cu, Co and Sn came out 0.5 to 1.2 J/m² too high. Pairs that reacted in the laboratory or were disputed were left out, though some are allowed here, such as Co on TiC. The angle was not scored, and the height is unchecked. Those six are all on the rock salt structure. Two that were found later, Cu on Mo₂C and Ag on Ti₂SnC, were missed by 0.1 and 0.2 J/m². The second was calculated to wet fully, so its value is just twice silver's surface energy. The other structures are unchecked, as are films of Sb, Bi and compounds.", "properties": {"work of adhesion": {"bar": "missed, with an error in a change of 1.30 J/m² where at most 0.45 was allowed, on 4 independent changes where 8 were needed", "least_change_taken_as_resolved": "1.5 J/m²"}}}, "known_limit": "The work to part is the strained film's, while the metal's surface energy is the unstrained one. The contact angle, the cap on the work of adhesion and any interface energy therefore mix the two, and may be biased where the strain changes the film's area by over 5%, as it does in this cell. The size of that bias wasn't calculated.", "warnings": ["This face's ending names its highest atoms, or an ionic crystal's highest cation, which needn't make up its whole outer plane."], "work_of_adhesion_J_per_m2": 3.08, "work_to_part_J_per_m2": 3.08, "work_to_part_before_sides_relax_J_per_m2": 4.38, "work_to_part_by_PET_MAD_J_per_m2": 2.58, "given_back_as_sides_relax_J_per_m2": {"film": 0.13, "ceramic": 1.17}, "contact_angle_degrees": 99, "metal_surface_energy_J_per_m2": 3.64, "ceramic_surface_energy_mean_of_both_faces_J_per_m2": 3.75, "first_layer_above_highest_ceramic_atom_angstrom": 1.66, "first_layer_to_nearest_ceramic_atom": {"Os–N": {"least_angstrom": 1.97, "mean_angstrom": 2.5, "film_atoms": 12, "film_atoms_near_the_least": 6, "near_means_within_angstrom": 0.35}, "Os–Ta": {"least_angstrom": 2.56, "mean_angstrom": 2.98, "film_atoms": 12, "film_atoms_near_the_least": 7, "near_means_within_angstrom": 0.35}}, "in_the_top_angstrom_of_a_cell_of_the_bare_face": "1 N and 1 Ta", "area_angstrom2": 85.5, "film_principal_strains": [0.0685, 0.0326], "angle_as_laid_between_film_shortest_in_plane_bond_and_face_shortest_repeat_degrees": 30.9, "k_mesh": [4, 2, 1], "crystals": ["TaN is indexed in P-6m2, with a = 2.930 Å, c = 2.880 Å, as DFT relaxed it. It started from the Crystallography Open Database's entry 1538016, which PET-MAD relaxed first."], "structure_relaxed_by_PET_MAD": {"cell_angstrom": [[5.214, 2.618, 0.0], [-6.573, 13.091, 0.0], [0.0, 0.0, 27.234]], "elements": ["N", "N", "N", "N", "N", "Ta", "Ta", "Ta", "Ta", "Ta", "N", "N", "N", "N", "N", "Ta", "Ta", "Ta", "Ta", "Ta", "N", "N", "N", "N", "N", "Ta", "Ta", "Ta", "Ta", "Ta", "N", "N", "N", "N", "N", "Ta", "Ta", "Ta", "Ta", "Ta", "N", "N", "N", "N", "N", "Ta", "Ta", "Ta", "Ta", "Ta", "N", "N", "N", "N", "N", "Ta", "Ta", "Ta", "Ta", "Ta", "N", "N", "N", "N", "N", "Ta", "Ta", "Ta", "Ta", "Ta", "Os", "Os", "Os", "Os", "Os", "Os", "Os", "Os", "Os", "Os", "Os", "Os", "Os", "Os", "Os", "Os", "Os", "Os", "Os", "Os", "Os", "Os", "Os", "Os", "Os", "Os", "Os", "Os", "Os", "Os", "Os", "Os", "Os", "Os", "Os", "Os", "Os", "Os", "Os", "Os", "Os", "Os", "Os", "Os", "Os", "Os", "Os", "Os"], "positions_angstrom": [[0.338, 11.643, 13.493], [1.763, 9.142, 13.476], [3.083, 6.422, 13.7], [4.362, 3.825, 13.634], [-0.842, 14.277, 13.467], [-1.546, 12.37, 13.006], [-0.227, 9.689, 13.033], [1.131, 7.162, 12.95], [2.471, 4.514, 13.019], [3.746, 1.847, 12.959], [-2.014, 8.846, 12.304], [-0.671, 6.23, 12.33], [0.638, 3.595, 12.331], [1.946, 0.968, 12.336], [-3.318, 11.434, 12.291], [-3.913, 9.511, 11.738], [-2.561, 6.906, 11.713], [-1.261, 4.285, 11.766], [0.048, 1.664, 11.759], [-5.2, 12.142, 11.708], [-0.701, 11.127, 11.175], [0.629, 8.515, 11.213], [1.952, 5.902, 11.25], [3.261, 3.272, 11.24], [-2.007, 13.744, 11.213], [-2.595, 11.806, 10.36], [-1.28, 9.198, 10.364], [0.039, 6.567, 10.372], [1.343, 3.955, 10.393], [2.657, 1.343, 10.37], [-3.25, 8.206, 9.985], [-1.93, 5.579, 9.991], [-0.623, 2.965, 10.002], [0.691, 0.355, 9.991], [-4.567, 10.818, 9.982], [0.044, 11.497, 9.161], [1.359, 8.878, 9.161], [2.674, 6.26, 9.161], [3.988, 3.642, 9.161], [-1.27, 14.115, 9.161], [-1.896, 10.522, 8.696], [-0.582, 7.904, 8.696], [0.733, 5.286, 8.696], [2.048, 2.667, 8.696], [-3.211, 13.14, 8.696], [-3.846, 11.183, 7.897], [-2.531, 8.564, 7.897], [-1.216, 5.946, 7.897], [0.098, 3.328, 7.897], [1.413, 0.71, 7.897], [0.74, 10.206, 7.48], [2.054, 7.588, 7.48], [3.369, 4.969, 7.48], [-1.89, 15.442, 7.48], [-0.575, 12.824, 7.48], [-1.22, 10.862, 6.587], [0.094, 8.243, 6.587], [1.409, 5.625, 6.587], [2.724, 3.007, 6.587], [-2.535, 13.48, 6.587], [-3.189, 9.873, 6.297], [-1.874, 7.255, 6.297], [-0.56, 4.637, 6.297], [0.755, 2.019, 6.297], [-4.504, 12.492, 6.297], [-5.152, 10.525, 5.5], [-3.837, 7.907, 5.5], [-2.522, 5.289, 5.5], [-1.208, 2.67, 5.5], [-6.466, 13.143, 5.5], [-2.441, 15.813, 15.434], [0.169, 16.937, 15.437], [-2.428, 18.45, 15.283], [-4.753, 19.875, 15.435], [0.135, 19.688, 15.413], [-2.003, 21.407, 15.402], [-4.55, 22.687, 15.39], [-6.723, 24.456, 15.392], [-1.906, 24.054, 15.36], [-4.237, 25.696, 15.375], [-6.838, 27.241, 15.369], [-4.188, 28.491, 15.356], [-0.849, 15.56, 17.479], [1.753, 16.893, 17.47], [-0.741, 18.347, 17.482], [-3.011, 19.946, 17.467], [-3.324, 17.143, 17.465], [-0.506, 21.209, 17.489], [-2.882, 22.748, 17.471], [-5.2, 24.288, 17.459], [-5.503, 21.426, 17.454], [-2.64, 25.612, 17.426], [-5.072, 27.11, 17.443], [-7.696, 25.827, 17.437], [-2.553, 15.624, 19.578], [0.055, 16.934, 19.578], [-2.345, 18.461, 19.578], [-4.744, 19.988, 19.578], [0.263, 19.77, 19.578], [-2.136, 21.297, 19.578], [-4.536, 22.825, 19.578], [-6.935, 24.352, 19.578], [-1.928, 24.134, 19.578], [-4.328, 25.661, 19.578], [-6.727, 27.188, 19.578], [-4.12, 28.498, 19.578], [-0.884, 15.552, 21.734], [1.724, 16.861, 21.734], [-0.676, 18.388, 21.734], [-3.075, 19.915, 21.734], [-3.283, 17.079, 21.734], [-0.468, 21.225, 21.734], [-2.867, 22.752, 21.734], [-5.266, 24.279, 21.734], [-5.474, 21.443, 21.734], [-2.659, 25.588, 21.734], [-5.058, 27.116, 21.734], [-7.665, 25.807, 21.734]]}, "structure_relaxed_by_DFT": {"cell_angstrom": [[5.214, 2.618, 0.0], [-6.573, 13.091, 0.0], [0.0, 0.0, 27.234]], "elements": ["N", "N", "N", "N", "N", "Ta", "Ta", "Ta", "Ta", "Ta", "N", "N", "N", "N", "N", "Ta", "Ta", "Ta", "Ta", "Ta", "N", "N", "N", "N", "N", "Ta", "Ta", "Ta", "Ta", "Ta", "N", "N", "N", "N", "N", "Ta", "Ta", "Ta", "Ta", "Ta", "N", "N", "N", "N", "N", "Ta", "Ta", "Ta", "Ta", "Ta", "N", "N", "N", "N", "N", "Ta", "Ta", "Ta", "Ta", "Ta", "N", "N", "N", "N", "N", "Ta", "Ta", "Ta", "Ta", "Ta", "Os", "Os", "Os", "Os", "Os", "Os", "Os", "Os", "Os", "Os", "Os", "Os", "Os", "Os", "Os", "Os", "Os", "Os", "Os", "Os", "Os", "Os", "Os", "Os", "Os", "Os", "Os", "Os", "Os", "Os", "Os", "Os", "Os", "Os", "Os", "Os", "Os", "Os", "Os", "Os", "Os", "Os", "Os", "Os", "Os", "Os", "Os", "Os"], "positions_angstrom": [[0.431, 11.696, 13.552], [1.773, 9.202, 13.416], [3.028, 6.425, 13.668], [4.365, 3.78, 13.617], [-0.762, 14.249, 13.41], [-1.521, 12.373, 13.012], [-0.201, 9.708, 13.024], [1.111, 7.201, 12.921], [2.52, 4.528, 13.007], [3.767, 1.784, 12.937], [-1.978, 8.839, 12.292], [-0.671, 6.241, 12.332], [0.654, 3.596, 12.357], [1.967, 0.965, 12.331], [-3.298, 11.458, 12.291], [-3.849, 9.54, 11.759], [-2.546, 6.899, 11.663], [-1.244, 4.292, 11.742], [0.063, 1.671, 11.736], [-5.196, 12.158, 11.661], [-0.676, 11.135, 11.212], [0.639, 8.515, 11.201], [1.96, 5.909, 11.246], [3.274, 3.279, 11.239], [-1.997, 13.757, 11.204], [-2.582, 11.812, 10.365], [-1.269, 9.204, 10.364], [0.046, 6.567, 10.369], [1.352, 3.959, 10.4], [2.665, 1.348, 10.366], [-3.235, 8.222, 9.996], [-1.914, 5.576, 9.991], [-0.606, 2.975, 10.013], [0.698, 0.369, 9.991], [-4.542, 10.822, 9.995], [0.044, 11.497, 9.161], [1.359, 8.878, 9.161], [2.674, 6.26, 9.161], [3.988, 3.642, 9.161], [-1.27, 14.115, 9.161], [-1.896, 10.522, 8.696], [-0.582, 7.904, 8.696], [0.733, 5.286, 8.696], [2.048, 2.667, 8.696], [-3.211, 13.14, 8.696], [-3.846, 11.183, 7.897], [-2.531, 8.564, 7.897], [-1.216, 5.946, 7.897], [0.098, 3.328, 7.897], [1.413, 0.71, 7.897], [0.74, 10.206, 7.48], [2.054, 7.588, 7.48], [3.369, 4.969, 7.48], [-1.89, 15.442, 7.48], [-0.575, 12.824, 7.48], [-1.22, 10.862, 6.587], [0.094, 8.243, 6.587], [1.409, 5.625, 6.587], [2.724, 3.007, 6.587], [-2.535, 13.48, 6.587], [-3.189, 9.873, 6.297], [-1.874, 7.255, 6.297], [-0.56, 4.637, 6.297], [0.755, 2.019, 6.297], [-4.504, 12.492, 6.297], [-5.152, 10.525, 5.5], [-3.837, 7.907, 5.5], [-2.522, 5.289, 5.5], [-1.208, 2.67, 5.5], [-6.466, 13.143, 5.5], [-2.656, 15.73, 15.377], [-0.148, 16.866, 15.369], [-2.519, 18.413, 15.288], [-4.943, 19.799, 15.383], [-0.108, 19.643, 15.321], [-2.212, 21.343, 15.339], [-4.723, 22.654, 15.351], [-7.04, 24.35, 15.341], [-2.012, 23.987, 15.289], [-4.671, 25.533, 15.277], [-6.972, 27.164, 15.347], [-4.325, 28.471, 15.287], [-1.057, 15.488, 17.416], [1.53, 16.818, 17.376], [-0.899, 18.29, 17.416], [-3.215, 19.879, 17.4], [-3.54, 17.08, 17.403], [-0.701, 21.13, 17.404], [-3.072, 22.694, 17.401], [-5.429, 24.219, 17.404], [-5.697, 21.372, 17.394], [-2.904, 25.51, 17.332], [-5.252, 27.05, 17.374], [-7.924, 25.756, 17.388], [-2.755, 15.556, 19.464], [-0.148, 16.865, 19.464], [-2.547, 18.392, 19.464], [-4.946, 19.92, 19.464], [0.06, 19.701, 19.464], [-2.339, 21.229, 19.464], [-4.738, 22.756, 19.464], [-7.138, 24.283, 19.464], [-2.131, 24.065, 19.464], [-4.53, 25.592, 19.464], [-6.93, 27.12, 19.464], [-4.322, 28.429, 19.464], [-1.086, 15.483, 21.619], [1.521, 16.792, 21.619], [-0.878, 18.32, 21.619], [-3.278, 19.847, 21.619], [-3.486, 17.01, 21.619], [-0.67, 21.156, 21.619], [-3.07, 22.683, 21.619], [-5.469, 24.211, 21.619], [-5.677, 21.374, 21.619], [-2.861, 25.52, 21.619], [-5.261, 27.047, 21.619], [-7.868, 25.738, 21.619]]}, "run_times": ["search of a film's placings with PET-MAD (118 atoms): 93 s on 16 vCPUs (AMD EPYC).", "r²SCAN+rVV10 relaxation of a slab, 5 runs (48 to 118 atoms): 60 to 481 s each on 16 vCPUs (AMD EPYC, Intel Xeon)."]}